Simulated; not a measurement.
{"formula": "Sn", "space_group": "P6_3/mmc", "property": "electric field gradients and quadrupole couplings", "method": {"name": "r²SCAN", "program": "dft", "known_error": "In our tests on 74 crystals, 83 quadrupole couplings of various elements lay typically 10% from the measured ones, and within 25% four times in five, though small ones can be far off."}, "notes": ["The gradients are for atoms at rest. Vzz is the tensor's principal value of largest size.", "Spin–orbit coupling is left out, which can move the gradients at and beside Sn. In our tests it moved some heavy elements' by next to nothing, and Bi's in Bi₂Se₃ by over half."], "caution": "The crystal's structure or ground state is in some doubt; see the notes after the results.", "values": {"sites": {"Sn": {"Vzz_1e21_V_per_m2": 0.92, "asymmetry": 0.0, "Vzz_axis": "along c (towards a neighbouring Sn)"}}}, "structure": {"cell": {"a": 4.629, "c": 7.623}, "sites": [["Sn", "4f", "1/3", "2/3", 0.0629]], "relaxed_in": "r²SCAN", "starting_structure": "a calculated one from the Alexandria database"}, "ground_state": {"method": "r²SCAN", "program": "dft", "energy_above_hull_meV_per_atom": 17, "magnetic_order": "none"}, "notes_on_the_results": {"notes": ["By Löwdin's projections, Sn's p orbital along the axis of Vzz holds 0.87 electrons, and the two across it 0.87 each on average. These counts move charge from anions to cations, so they compare only between sites with like neighbours, and to about 0.03 electron. In our tests an imbalance of under 0.2 electron followed the gradient poorly.", "The remaining notes are on the crystal's structure and ground state.", "Another structure of this formula, a measured one (COD 9008568) in space group Fd-3m, lies 17 meV per atom below the crystal.", "The ground state's bands, in r²SCAN, touch or overlap only slightly, and that functional can close a real gap."]}, "run_times": {"this_property": ["r²SCAN single point with electric field gradients (4 atoms, 320 k-points): 4 s on 4 vCPUs (AMD EPYC).", "r²SCAN single point (4 atoms, 320 k-points): 4 s on 4 vCPUs (AMD EPYC).", "Together these used 32 vCPU-seconds."]}}